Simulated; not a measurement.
{"formula": "MnNiRuGe", "space_group": "F-43m", "property": "orbital make-up of the electronic states", "method": {"name": "r²SCAN, with Löwdin's projections of the states", "program": "our DFT code", "known_error": "In our tests on 61 crystals, our DFT code and VASP agreed within 0.05 eV on a centre and 1 point on a share nine times in ten, but another choice of orbitals often changes a share by 10 to 60% of itself, and typically moves a centre by 0.1 eV, or by 0.3 for an early metal's d and 0.7 for a metal's p."}, "notes": ["Our DFT code projects the states on free atoms' orbitals, made orthogonal by Löwdin's method, and our own script averages over energy, so counts and shares are approximate.", "A shell's centre is the mean energy of the middle 80% of its filled states, over all its element's atoms, and its marks are the means around their 10% and 90% points. Its count includes its share of the bonds, so a formally empty shell has one too.", "Energies are from the Fermi level, and states are counted down to −12 eV, or −17 for Ge 4s and Ge 4p. A shell may have gaps between its marks, so its centre is a mean and needn't be a level. Weight in a distant band can pull a mark far out, and the centre too.", "Densities of states are of both spins, and are converged to about 5%, except beside narrow peaks and in dips. Those at the Fermi level are averaged over about 0.1 eV, so beside a steep edge they take in its tail.", "The rest of the states lies in shells that aren't named, such as most elements' outer s, or in no orbital, as between the atoms. Most metals' empty p shells aren't projected on, so their neighbours' counts and shares take in part of that weight.", "The remaining notes are on the crystal's structure and ground state.", "r²SCAN can give a metal moments that are too large, or that the real one lacks, and can choose the wrong order."], "structure": {"cell": {"a": 5.91}, "sites": [["Mn", "4a", 0, 0, 0], ["Ni", "4c", 0.25, 0.25, 0.25], ["Ru", "4d", 0.75, 0.75, 0.75], ["Ge", "4b", 0.5, 0.5, 0.5]], "relaxed_in": "r²SCAN", "starting_structure": "a calculated one from the Open Quantum Materials Database"}, "values": {"filled_shells": {"Mn 3d": {"electrons_per_atom": 5.6, "centre_eV": -3.06, "lower_mark_eV": -5.1, "upper_mark_eV": -1.2}, "Ni 3d": {"electrons_per_atom": 8.8, "centre_eV": -2.91, "lower_mark_eV": -4.6, "upper_mark_eV": -1.7}, "Ru 4d": {"electrons_per_atom": 7.6, "centre_eV": -2.99, "lower_mark_eV": -5.7, "upper_mark_eV": -1.1}, "Ge 4s": {"electrons_per_atom": 1.4, "centre_eV": -10.34, "lower_mark_eV": -11.4, "upper_mark_eV": -5.4}, "Ge 4p": {"electrons_per_atom": 3.1, "centre_eV": -4.93, "lower_mark_eV": -6.9, "upper_mark_eV": -1.7}}, "states_at_the_fermi_level_per_eV_per_atom": 0.27, "mean_states_per_eV_per_atom_in_ranges_from_the_fermi_level": {"−1.5 to 0 eV": 0.55, "−0.3 to 0 eV": 0.24, "0 to 0.3 eV": 0.5, "0 to 1.5 eV": 0.54}, "shares_at_the_fermi_level_percent": {"Ru 4d": 47, "Ge 4p": 15, "Mn 3d": 14, "Ni 3d": 10, "Ge 4s": 2, "the rest": 11}, "states_at_the_fermi_level_per_eV_per_atom_of_its_element": {"Mn 3d": 0.15, "Ni 3d": 0.11, "Ru 4d": 0.51, "Ge 4s": 0.019, "Ge 4p": 0.16}}, "ground_state": {"method": "r²SCAN", "program": "our DFT code", "energy_above_hull_meV_per_atom": 44, "magnetic_order": "ferromagnetic"}, "notes_on_the_results": {"notes": ["Within 1.5 eV of the Fermi level the density of states, per eV and atom and averaged over about 0.1 eV, is highest (1.40) at −1.30 eV. Within 1.5 eV of the Fermi level it is lowest (0.20) at +1.25 eV."]}, "run_times": {"this_property": ["Our DFT code, r²SCAN single point with density of states (4 atoms, 10×10×10 k-mesh, 19×19×19 k-mesh for the density of states, spin-polarised): 37 s on 4 vCPUs (Intel Xeon)."]}}